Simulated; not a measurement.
{"formula": "PuOF2", "space_group": "C2/c", "property": "electric field gradients and quadrupole couplings", "method": {"name": "r²SCAN+U (U = 1 eV on Pu)", "program": "dft", "known_error": "In our tests on 74 crystals, none a known magnet or with a U, 83 quadrupole couplings lay typically 10% from the measured ones, but small ones can be far off, and in four salts with nearly degenerate d orbitals Fe's Mössbauer splittings were mostly 1.6 to 3 times too large."}, "notes": ["The gradients are for atoms at rest. Vzz is the tensor's principal value of largest size. A coupling is the size of eQVzz/h, for the isotope's tabulated quadrupole moment Q (Stone, IAEA, INDC(NDS)-0833, 2021).", "Spin–orbit coupling is left out, which can move the gradients at and beside Pu. In our tests it moved some heavy elements' by next to nothing, and Bi's in Bi₂Se₃ by over half.", "The gradients are those of the magnetic state, whose order, uneven filling of the orbitals or slight distortion can give a site a gradient or an asymmetry that the structure's symmetry forbids. Where it makes a site's atoms differ, the largest is given. An NQR line leaves out the hyperfine field of that order, which would split it.", "The remaining notes are on the crystal's structure and ground state.", "r²SCAN+U can choose the wrong magnetic order, or give one to a crystal that really has none."], "caution": "The crystal's structure or ground state is in some doubt; see the notes after the results.", "structure": {"cell": {"a": 7.131, "b": 9.203, "c": 4.262, "beta": 111.79}, "sites": [["Pu", "4e", 0, 0.1559, 0.25], ["O", "4e", 0, 0.9127, 0.25], ["F", "8f", 0.1623, 0.3568, 0.5635]], "relaxed_in": "r²SCAN+U (U = 1 eV on Pu)", "starting_structure": "a calculated one from the Alexandria database"}, "values": {"sites": {"Pu": {"Vzz_1e21_V_per_m2": null}, "O": {"Vzz_1e21_V_per_m2": -0.69, "asymmetry": 0.09, "Vzz_axis": "at 75° to its shortest bond (to Pu)", "isotope": "17O", "quadrupole_coupling_size_MHz": 0.43, "highest_NQR_line_MHz": 0.129}, "F": {"Vzz_1e21_V_per_m2": 4.4, "asymmetry": 0.51}}}, "ground_state": {"method": "r²SCAN+U", "program": "dft", "energy_above_hull_meV_per_atom": 93, "magnetic_order": "ferromagnetic", "kind_of_order_is_decided_in_this_method": false}, "notes_on_the_results": {"notes": ["In 10²¹ V/m², Vzz comes out as −34.1 (asymmetry 0.63) at Pu. That isn't given as a value, since the f shell may be partly filled, and this calculation can't be relied on for which of its orbitals are filled.", "By Löwdin's projections, O's p orbital along the axis of Vzz holds 1.62 electrons, and the two across it 1.59 each on average. These counts move charge from anions to cations, so they compare only between sites with like neighbours, and to about 0.03 electron. In our tests an imbalance of under 0.2 electron followed the gradient poorly.", "The remaining notes are on the crystal's structure and ground state.", "The ground state's moments on plutonium are the spins alone, without the orbital moments that spin–orbit coupling brings. The real moments on plutonium, and their order, may be quite different, or they may vanish.", "The magnetic order is undecided, since the lowest states are too close to rank with confidence.", "The gap depends on the order: in r²SCAN+U and on the same k-points, another state, with opposed spins and no net moment, has a gap that is 0.12 eV wider.", "The electrons with a U may settle in several states, and this is the lowest that a search found in this cell."]}, "run_times": {"this_property": ["r²SCAN+U single point with electric field gradients (8 atoms, 336 k-points, spin-polarised): 43 s on 16 vCPUs (Intel Xeon).", "r²SCAN+U single point (8 atoms, 336 k-points, spin-polarised): 48 s on 16 vCPUs (Intel Xeon).", "Together these used 24 vCPU-minutes."]}}